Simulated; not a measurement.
{"formula": "LaCoB3O7", "space_group": "Cmme", "property": "effective masses", "method": {"name": "r²SCAN+U without spin–orbit coupling or phonons, as the bare bands' conductivity masses, averaged over each edge's carriers at 300 K", "program": "The DFT code and BoltzTraP2 26.3.1"}, "notes": ["A carrier's mass is the harmonic mean over directions.", "The distance to the next band is the least at one k-point, among the states within 0.1 eV of the edge.", "The moments are held in their order, which a real crystal may have lost at 300 K. Another order, even of nearly the same energy, can halve or double a heavy mass.", "These masses can depend strongly on the U, and with the same U two codes differed by a quarter in one of our tests. Real carriers in such a crystal may hop as small polarons, which are left out.", "The remaining notes are on the crystal's structure and ground state.", "In our tests on oxides, the gap in r²SCAN with a U missed measured ones by 0.5 eV on average, and was about as often too wide as too narrow.", "r²SCAN+U can choose the wrong magnetic order, or give one to a crystal that really has none."], "caution": "Some of these results are doubtful; see the notes after them.", "values": {"electron_mass_mₑ": 4.7, "electron_masses_by_direction_mₑ": {"along b": 4.1, "along c": 4.6, "along a": 5.8}, "electron_density_of_states_mass_mₑ": 4.1, "effective_density_of_conduction_states_at_300_K_per_cm3": 2.1e+20, "distance_to_the_next_conduction_band_of_its_spin_eV": 0.15, "hole_mass_mₑ": 4.0, "hole_masses_by_direction_mₑ": {"along b": 2.2, "along c": 3.9, "along a": 30}, "hole_density_of_states_mass_mₑ": 6.7, "effective_density_of_valence_states_at_300_K_per_cm3": 4.3e+20, "distance_to_the_next_valence_band_of_its_spin_eV": 0.03}, "structure": {"cell": {"a": 8.038, "b": 11.854, "c": 4.652}, "sites": [["La", "4e", 0.25, 0.25, 0], ["Co", "4c", 0, 0, 0], ["B", "4b", 0.25, 0, 0.5], ["B", "8m", 0, 0.1352, 0.4601], ["O", "4g", 0, 0.25, 0.3262], ["O", "8m", 0, 0.14, 0.7624], ["O", "16o", 0.1476, 0.0764, 0.321]], "relaxed_in": "r²SCAN+U (U = 2.3 eV on Co)", "starting_structure": "a guess, made by putting other elements into another crystal's structure, and relaxing or resizing it with learned potentials"}, "ground_state": {"method": "r²SCAN+U", "program": "dft", "energy_above_hull_meV_per_atom": 0, "magnetic_order": "antiferromagnetic"}, "notes_on_the_results": {"notes": ["The magnetic cell is twice as large as the crystal's primitive cell. That folds the bands, so the next band can be the same one, brought from another wavevector."], "on_the_method": {"known_error": "We have no test on magnets or on bands as narrow as its electrons' and holes', whose masses depend strongly on the functional and the U, and whose real carriers often hop as small polarons."}}, "run_times": {"this_property": ["r²SCAN+U single point with band energies, 6 runs (48 atoms, 96 k-points, spin-polarised): from 26 s (bands at 1 k-point) to 3.8 min (bands at 320 k-points) on 16 vCPUs (AMD EPYC), summing to 12 min.", "BoltzTraP2, band interpolation and Boltzmann transport (48 atoms, 12 bands, 322 irreducible k-points): 4 s on 4 vCPUs (AMD EPYC).", "Together these used 3.3 vCPU-hours."]}}